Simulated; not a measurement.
{"formula": "La6Ni2Cu", "space_group": "Immm", "property": "plasma frequency and Fermi velocity", "method": {"name": "r²SCAN", "program": "The DFT code and BoltzTraP2 26.3.1", "known_error": "In our tests on 28 metals, its plasma frequencies missed the measured ones by 13% in the median and were mostly too high, most of all in the magnets Fe and FeSn, at 1.7 and 2.6 times the measured."}, "notes": ["BoltzTraP2 interpolated the bands from 3736 irreducible k-points. The sums over the Fermi surface are at 300 K, without spin–orbit coupling. The plasma frequency is Drude's, unscreened. All electrons are taken to have one mean free path λ, which isn't calculated. Correlations that make electrons heavier are left out."], "structure": {"cell": {"a": 9.362, "b": 10.254, "c": 10.492}, "sites": [["La", "8l", 0, 0.2993, 0.2071], ["La", "8m", 0.2066, 0, 0.1667], ["La", "8n", 0.3021, 0.3283, 0], ["Ni", "4g", 0, 0.1358, 0], ["Ni", "4i", 0, 0, 0.3637], ["Cu", "2b", 0, 0.5, 0.5], ["Cu", "2d", 0.5, 0, 0.5]], "relaxed_in": "r²SCAN", "starting_structure": "a calculated one from the Alexandria database"}, "values": {"plasma_frequency_eV": 1.96, "rms_fermi_velocity_1e5_m_per_s": 2.07, "resistivity_times_mean_free_path_1e-16_ohm_m2": 29.5, "lowest_plasma_frequency_eV": 1.85, "highest_plasma_frequency_eV": 2.15, "resistivity_times_mean_free_path_along_best_axis_1e-16_ohm_m2": 24.7, "resistivity_times_mean_free_path_along_worst_axis_1e-16_ohm_m2": 33.5}, "ground_state": {"method": "r²SCAN", "program": "dft", "energy_above_hull_meV_per_atom": 29, "magnetic_order": "none"}, "notes_on_the_results": {"notes": ["The plasma frequency is 2.15 eV along b, 1.86 along c and 1.85 along a, with a root mean square of 1.96. On their own k-mesh, these sums have 0.96 states per eV and atom at the Fermi level.", "The resistivity times λ is 24.7 × 10⁻¹⁶ Ω m² along b, 31.8 along a and 33.5 along c, with a harmonic mean of 29.5."]}, "run_times": {"this_property": ["r²SCAN single point with band energies, 16 runs (18 atoms, 96 k-points): from 65 s (bands at 38 k-points) to 5.2 min (bands at 747 k-points) on 16 vCPUs (Intel Xeon), summing to 43 min.", "BoltzTraP2, band interpolation and Boltzmann transport, 5 runs (18 atoms): from 2 s (11 bands, 38 irreducible k-points) to 12 s (12 bands, 1,245 irreducible k-points) on 4 vCPUs (AMD EPYC), summing to 25 s.", "BoltzTraP2, band interpolation and Boltzmann transport (18 atoms, 12 bands, 3,736 irreducible k-points): 50 s on 32 vCPUs (AMD EPYC).", "Together these used 12 vCPU-hours."]}}